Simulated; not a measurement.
{"formula": "C11H13F3O7", "space_group": "P2_1", "property": "refractive index and optical absorption", "method": {"name": "r²SCAN+rVV10 by independent particles, moved to HSE06's gap, without excitons, local fields, phonons or spin–orbit coupling", "program": "dft", "known_error": "In our tests on three crystals of molecules or rare-gas atoms the refractive index was 6 to 9% too high, partly because their relaxed cells are denser than the measured ones."}, "notes": ["The onsets rest on HSE06's gap, which is too narrow in such crystals, and leave out excitons, which lower a real edge and so take back much of that error, or reverse it. In our two tests, that gap lay 0.3 and 0.4 eV above the measured edge of absorption.", "Coordinates of k are in the reciprocal axes of the conventional cell.", "The remaining notes are on the crystal's structure and ground state.", "In a crystal of molecules, the gap in r²SCAN+rVV10 was typically 35 to 45% narrower than by G₀W₀ in our tests."], "values": {"refractive_index_at_long_wavelengths": 1.52, "electronic_permittivity": 2.31, "refractive_index_at_589_nm": 1.53, "refractive_index_at_589_nm_by_polarisation": {"at 8° from c": 1.49, "along b": 1.52, "nearly perpendicular to the bc plane": 1.57}, "birefringence_at_long_wavelengths": 0.084, "birefringence_at_589_nm": 0.088, "abbe_number": 72, "onset_of_direct_absorption_at_1_per_μm_eV": 7.08, "onset_above_band_gap_eV": 0.16, "onset_of_direct_absorption_at_10_per_μm_eV": 7.78, "direct_absorption_at_589_nm_per_μm": 0, "efficiency_of_an_ideal_solar_cell_0.5_μm_thick_by_direct_absorption_percent": 0.0}, "structure": {"cell": {"a": 5.483, "b": 13.574, "c": 8.95, "beta": 103.07}, "sites": [["C", "2a", -0.0011, 0, 0.4456], ["C", "2a", -0.0105, 0.1728, 0.4332], ["C", "2a", 0.0274, 0.9903, 0.2815], ["C", "2a", 0.0251, 0.1762, 0.2694], ["C", "2a", 0.0935, 0.8285, 0.1954], ["C", "2a", 0.089, 0.339, 0.1856], ["C", "2a", 0.1474, 0.0818, 0.2319], ["C", "2a", 0.2526, 0.0864, 0.8403], ["C", "2a", 0.2926, 0.7542, 0.1933], ["C", "2a", 0.2903, 0.4122, 0.1827], ["C", "2a", 0.323, 0.0791, 0.0103], ["H", "2a", 0.1584, 0.6865, 0.8072], ["H", "2a", 0.2072, 0.1634, 0.8122], ["H", "2a", 0.1566, 0.4771, 0.7928], ["H", "2a", 0.1782, 0.9953, 0.5295], ["H", "2a", 0.2196, 0.6961, 0.1117], ["H", "2a", 0.0887, 0.0417, 0.7929], ["H", "2a", 0.221, 0.4689, 0.0978], ["H", "2a", 0.3475, 0.0831, 0.2855], ["H", "2a", 0.3434, 0.4453, 0.2969], ["H", "2a", 0.3542, 0.7233, 0.3084], ["H", "2a", 0.4544, 0.7893, 0.1641], ["H", "2a", 0.4099, 0.0651, 0.7925], ["H", "2a", 0.4552, 0.3766, 0.1588], ["O", "2a", 0.1333, 0.8506, 0.8624], ["O", "2a", 0.128, 0.5887, 0.5346], ["O", "2a", 0.127, 0.3202, 0.8626], ["O", "2a", 0.1153, 0.0781, 0.0687], ["O", "2a", 0.1927, 0.91, 0.2745], ["O", "2a", 0.1904, 0.2546, 0.2548], ["O", "2a", 0.4665, 0.5779, 0.9112], ["F", "2a", 0.1515, 0.7485, 0.5389], ["F", "2a", 0.1521, 0.427, 0.5229], ["F", "2a", 0.2176, 0.1817, 0.5336]], "relaxed_in": "r²SCAN+rVV10", "starting_structure": "a measured one from the Crystallography Open Database"}, "ground_state": {"method": "r²SCAN+rVV10", "program": "dft", "energy_above_hull_meV_per_atom": 235, "magnetic_order": "none"}, "notes_on_the_results": {"notes": ["Every transition is moved up by 1.37 eV, which makes the least direct gap 7.01 eV, as in HSE06. The band gap in HSE06 is 6.92 eV, and without phonons nothing is absorbed between the two.", "The transition across r²SCAN+rVV10's least direct gap, at the zone-boundary point k = (0.5, 0, 0), is weak: its Kane energy 2|p|²/m is 0.01 eV, as a mean over polarisations. The first transition at that point whose mean Kane energy is 1 eV or more lies 1.75 eV higher.", "Some polarisation reaches 1 per μm at 7.06 eV, and at 7.18 eV all of them do, a spread of 0.12 eV. The first polarisation lies at 16° from c and the last perpendicular to the bc plane, 75° apart.", "Up to 14 eV, the mean ε₂, smoothed by 0.1 eV, has peaks of 1.2 at 8.1 eV, 1.5 at 8.7 eV and 1.5 at 10.0 eV.", "The remaining notes are on the crystal's structure and ground state.", "Its volume ends 7% smaller than in the measured structure from which it began. The calculation leaves out thermal and zero-point expansion."]}, "run_times": {"this_property": ["HSE06 single point with band energies (68 atoms, 12 k-points, bands at 6 k-points): 45 s on 32 vCPUs (Intel Xeon).", "r²SCAN+rVV10 single point with independent-particle optics (68 atoms, 36 k-points, 18-point k-mesh for the optics, 290 bands, k·p interpolation between the k-points): 2.6 min on 16 vCPUs (Intel Xeon).", "r²SCAN+rVV10 single point with independent-particle optics (68 atoms, 36 k-points, 1 k-point for the optics, 117 empty bands): 67 s on 16 vCPUs (Intel Xeon).", "Together these used 83 vCPU-minutes."]}}